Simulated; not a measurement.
{"property": "adsorption energy", "adsorbate": "SiPh(OMe)3", "adsorbate_name": "trimethoxy(phenyl)silane", "adsorbate_formula": "C9H14O3Si", "surface": "amorphous SiO₂ with 4.1 OH per nm²", "series": ["Adsorption of SiPh(OMe)3 on hydroxylated amorphous oxides, changing the oxide", "Adsorption of SiPh(OMe)3 on the metals, nitrides and oxides that meet in selective deposition, changing the surface", "Adsorption of SiPh(OMe)3 on amorphous SiO₂, changing how the surface is ended"], "definition": "The energy of the slab with one adsorbate, less those of the relaxed clean slab and the free adsorbate, so that a negative one means binding. It has no zero-point, thermal or spin–orbit term.", "method": "Plane-wave PAW DFT, with a dipole correction and Gaussian smearing of 0.01 eV, extrapolated to none. r²SCAN+rVV10 relaxed the slabs at a cutoff of 570 eV with the Γ point. rev-vdW-DF2, RPBE-D3, HSE06-D3 and ωB97M-V are self-consistent single points on those structures, at 510 eV (570 for ωB97M-V). D3 is the dftd3 library's, with zero damping for RPBE and Becke–Johnson damping for HSE06. The free adsorbate is in a box, at Γ, relaxed from a conformer that the learned potential OrbMol chose. The DFT code's cutoffs are the middle of a smooth edge, and its single points have its search for lower electronic states. The slab's runs have no spin, and that with the adsorbate was tested for a magnetic state.", "slab": "The slab was cut from a glass that the learned potential PET-MAD-S 1.6 quenched from the melt, and that r²SCAN+rVV10 relaxed to zero stress. Its lower part is held, and the cut bonds there are capped with H or OH. That potential chose which silanols to condense, and annealed the top, and r²SCAN+rVV10 then chose among several forms. Its cell has 60 O, 29 Si and 12 H, and one adsorbate on one side, which is 0.69 per nm².", "search": "The learned potential PET-MAD with D3 and another learned potential proposed poses from 240 starts and 56 further moves. DFT took a few steps in 10 trials, and went on to relax 3. The search was for the whole molecule, and didn't look for its reactions, whose products may lie much lower. Starts were put in contact, so a barrier may lie between the gas and a structure here.", "known_errors": "Against 14 measured energies of small molecules on hydroxylated silica, r²SCAN+rVV10 failed our check. It missed them by 0.51 eV on average (95% of their mean), mostly binding too strongly, and changes between like cases by 0.30 eV (326%). The other methods' errors in the energies were 83% in rev-vdW-DF2, 78% in RPBE-D3, 101% in HSE06-D3 and 93% in ωB97M-V. All but one of those cases set a powder against the best site of a small patch of glass, which has deep hollows and strained Si. They leave out additions across a Si–O bond, by a rule made after the first results. On quartz, the one crystal, r²SCAN+rVV10's error was 5%. None of those adsorbates had Si. In 76 adsorptions of molecules on silicon and, less often, its oxide and nitride, mostly weak ones, the mean differences from our values corrected to CCSD(T) were 8% (0.05 eV) for r²SCAN+rVV10, 10% for rev-vdW-DF2, 12% for ωB97M-V, 15% for RPBE-D3 and 17% for HSE06-D3. In 70 random cases, two searches that were at least as thorough as this one differed by over 0.05 eV in five (by up to 1.2 eV, or about 50%), and in a sixth only one of them found a minimum with the molecule whole. So a lower structure is missed in a few per cent or more. In 25 cases, 1.3 to 2 times the area moved the energy by 0.02 eV on average (1%), and 0.19 at most. In 27 cases on nine crystalline faces, a slab half as thick again moved it by 0.01 eV on average (1%) and 0.08 at most, but on rutile TiO₂(110) the thickness moved it by up to 0.3 eV (12%). ", "notes": ["This is one patch of 1.5 nm² of one glass, whose sites differ from each other and from other patches'. It has strained small rings, and hollows about 5 Å deep.", "The energies here count from a higher, metastable form."], "adsorption_energy_eV": {"r²SCAN+rVV10": -1.46, "rev-vdW-DF2": -1.38, "RPBE-D3": -1.37, "HSE06-D3": -1.64, "ωB97M-V": -1.53}, "agreement": "The 5 functionals agree on the sign. They span 0.27 eV, or 18% of r²SCAN+rVV10's value.", "log10_of_the_desorption_rate_per_s": {"about": "Only an estimate, which takes the binding energy for the barrier. Its prefactor of 1e16 per second is assumed, and could be off by two or three powers of ten. Each 0.1 eV of error in the energy is about another, and r²SCAN+rVV10 mostly binds too strongly, so the true rate is probably higher, and may lie outside the range. A reaction may come first.", "150 °C": {"r²SCAN+rVV10": -1, "range_over_the_functionals": [-4, 0]}, "300 °C": {"r²SCAN+rVV10": 3, "range_over_the_functionals": [2, 4]}}, "in_r²SCAN+rVV10": {"geometry": {"about": "A bond here is a distance within 0.4 Å of the sum of two covalent radii, or 0.3 Å with H.", "binding": "No atom of it is within bonding distance of the surface. It accepts 2 hydrogen bonds.", "hydrogen_bonds_ang": [{"surface O–H···O": 1.67}, {"surface O–H···O": 1.71}], "height_of_its_lowest_C_over_the_outermost_O_ang": -2.03, "its_most_changed_bonds_free_and_adsorbed_ang": {"Si–O": [[1.629, 1.651], [1.626, 1.639], [1.637, 1.625]], "Si–C": [[1.85, 1.831]], "C–O": [[1.422, 1.441], [1.419, 1.434], [1.42, 1.426]]}, "largest_move_in_the_slab_but_for_H_ang": {"O": 0.25}, "shortest_distance_to_its_periodic_images_ang": 5.42}, "parts_of_the_energy_eV": {"straining_the_slab": 0.2, "straining_the_adsorbate": 0.13, "between_its_periodic_images_without_the_slab": -0.01, "joining_the_two_in_those_shapes": -1.78}, "rVV10's_term_within_the_whole_eV": -0.67, "bader_charges_e": {"net_on_the_adsorbate's_atoms": 0.09, "at_its_closest_bonds_before_and_after": {"surface H (which had bonds to 1 O)": [0.63, 0.67], "adsorbate O (which had bonds to 1 C and 1 Si)": [-1.42, -1.41]}}, "dipole_of_the_free_adsorbate_debye": 0.9, "shift_of_the_vacuum_level_on_adsorption_eV": -0.39, "other_relaxed_structures": [{"binding": "No atom of it is within bonding distance of the surface. It accepts 2 hydrogen bonds.", "energy_from_the_same_zero_eV": -1.32}], "structure": {"about": "In Å, from the slab's nearest atom, with z along the outward normal.", "cell_ang": [[12.048, 0.0, 0.0], [-0.184, 12.041, 0.0], [0.0, 0.0, 35.0]], "adsorbate": ["Si 2.18 -1.83 0.89", "C 3.70 0.44 0.23", "C 4.58 1.18 -0.54", "C 5.05 0.66 -1.74", "C 4.64 -0.59 -2.17", "C 3.78 -1.34 -1.39", "C 3.28 -0.83 -0.18", "H 3.33 0.85 1.17", "H 4.91 2.16 -0.21", "H 5.72 1.25 -2.35", "H 5.00 -0.98 -3.11", "H 3.46 -2.33 -1.73", "C 4.16 -2.21 2.71", "O 2.78 -2.06 2.38", "H 4.81 -1.93 1.88", "H 4.38 -1.57 3.57", "H 4.36 -3.25 2.99", "C -0.27 -1.50 1.99", "O 0.74 -1.07 1.05", "H -0.99 -0.69 2.09", "H 0.19 -1.71 2.96", "H -0.77 -2.39 1.61", "C 2.69 -4.43 0.40", "O 1.84 -3.29 0.19", "H 3.68 -4.25 -0.04", "H 2.80 -4.64 1.46", "H 2.23 -5.28 -0.09"], "nearest_atoms_of_the_slab": ["H 0.00 0.00 0.00", "H 0.25 -3.68 -0.31", "O -0.70 -3.89 -0.41", "O 2.77 -7.35 -1.42", "O -0.70 0.53 -0.44", "O 6.69 3.19 -3.82", "O 8.23 1.27 -3.12", "O 7.45 2.71 -0.96", "O 7.43 -2.02 -2.80", "O 5.05 -6.16 -1.37", "O 2.24 -2.88 -4.09", "O 4.42 2.23 -4.74", "Si 8.55 1.72 -1.57", "H -2.50 0.19 -0.37", "Si 3.85 -6.57 -2.36", "H 7.42 3.65 -1.19", "O 6.48 -4.02 -1.36", "O 1.97 -0.22 -3.70", "O 3.24 -5.21 -3.03", "Si 5.25 3.60 -4.40", "Si 7.95 2.29 -4.34", "O 6.82 -2.17 -5.50", "O 4.67 -1.05 -6.32", "O 2.26 2.39 -2.62", "Si 7.91 -2.36 -4.31", "O 7.59 -1.99 -0.14", "O 8.63 0.38 -0.64", "Si 2.30 -4.52 -4.16"]}}, "orbital_levels_from_the_vacuum_eV": {"about": "A thin slab's edges differ from a thick crystal's, and may be those of either face. An empty level within 1.2 eV of the vacuum is left out.", "r²SCAN+rVV10": {"clean_slab_over_the_whole_zone": {"highest_filled": -8.15, "lowest_empty": -1.94}, "free_adsorbate": {"highest_filled": -6.49, "lowest_empty": -1.35}, "with_the_adsorbate_on_the_mesh": {"highest_filled": -6.45, "lowest_empty": -1.52, "shares_of_those_on_the_adsorbate": [0.96, 0.93]}}, "HSE06": {"clean_slab_over_the_whole_zone": {"highest_filled": -9.09, "lowest_empty": -1.75}, "free_adsorbate": {"highest_filled": -6.94}, "with_the_adsorbate_on_the_mesh": {"highest_filled": -6.85, "lowest_empty": -1.26, "shares_of_those_on_the_adsorbate": [0.97, 0.06]}}}, "runs_below": "They are those on the slab with its adsorbate, and any that ran out of memory. The references' had like inputs, and are left out with their warnings. The first steps were stopped after six on purpose, which the DFT code can call a failure.", "run_times": ["relaxations with a learned potential, and not DFT (128 atoms): 58 s on one shared H100.", "search for poses with the learned potential PET-MAD-S 1.6.0 and D3 (128 atoms): 2,416 s on 16 vCPUs (AMD EPYC).", "r²SCAN+rVV10 first steps from several poses in the DFT code, 3 runs (128 atoms): 255 to 401 s each on 8 vCPUs (AMD EPYC).", "r²SCAN+rVV10 relaxation, 3 runs (128 atoms): 232 to 463 s each on 8 vCPUs (AMD EPYC).", "run in the DFT code that needed more memory, 2 runs: 100 to 123 s each on 8 vCPUs (AMD EPYC).", "r²SCAN+rVV10 single point, 2 runs (128 atoms): 115 to 198 s each on 16 vCPUs (AMD EPYC).", "rev-vdW-DF2 and RPBE single points (128 atoms): 50 s on 8 vCPUs (AMD EPYC).", "HSE06 single point (128 atoms): 13 s on one H100.", "ωB97M-V single point (128 atoms): 24 s on one H100."]}